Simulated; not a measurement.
{"formula": "Na2S", "space_group": "Fm-3m", "property": "relaxed structure and ground state", "method": {"name": "r²SCAN+D4", "program": "dft", "in_general": "The crystal is relaxed with density functional theory in a plane-wave PAW code, using r²SCAN+D4, with spin. That is r²SCAN, a meta-GGA functional, with the D4 correction for dispersion forces. DFT starts from a learned potential's guess (PET-MAD or PET-OMat) where that lies near the starting structure, and from the starting structure too where the guess goes far. A few collinear magnetic orders are tried wherever a moment survives, and the relaxation keeps the starting symmetry unless such an order lowers it. All this is at 0 K, for perfectly ordered crystals, without zero-point energy, spin–orbit coupling or a Hubbard U. D4 adds an attraction between pairs of atoms, whose strength goes by their elements, their numbers of neighbours and their estimated charges, and a term for triples. For many elements the pairs' strength can change abruptly with the number of neighbours, which put steps of up to 40 meV per atom in the energies of their measured crystals as we scaled the cells. Such steps turned up with Be, Na, Mg, K, Ca, Cr, Mn, Fe, Co, Ni, Rb, Sr, Tc, Ru, Pd, In, Sn, Cs, Ba, Eu, Re, Os, Tl and Pb, though seldom with some of them. Smaller ones, of up to about 7 meV per atom, also turned up with some of the other elements, most often Mo and W."}, "notes": ["The dispersion term of r²SCAN+D4 can change abruptly with an atom's number of neighbours. As we scaled measured crystals' cells, this put steps of up to 18 meV per atom in the energies of some with Na. We didn't check this crystal or its elements' references for such a step. One could make its cell and energy wrong."], "values": {"volume_Å3_per_atom": 22.82, "density_g_per_cm3": 1.89, "formation_energy_eV_per_atom": -1.271, "band_gap_eV": 3.12, "least_direct_gap_eV": 3.12, "magnetic_order": "none"}, "structure": {"cell": {"a": 6.494}, "sites": [["Na", "8c", 0.25, 0.25, 0.25], ["S", "4a", 0, 0, 0]], "relaxed_in": "r²SCAN+D4", "starting_structure": "a measured one from the Crystallography Open Database", "before_relaxation": {"space_group": "Fm-3m", "cell": {"a": 6.547}, "sites": [["Na", "8c", 0.25, 0.25, 0.25], ["S", "4a", 0, 0, 0]]}}, "measured": ["Measured at an unlisted temperature: a = 6.547 Å (Bonneau et al., Inorganic Chemistry 31, 2127, 1992; COD 4344366). The relaxed volume is 2.4% smaller."], "notes_on_the_results": {"notes": ["Relaxed Na₂S: space group Fm-3m, 3 atoms in the primitive cell, 22.82 Å³ per atom, 1.89 g/cm³", "Neighbours: Na has 4 S at 2.81 Å [NaS₄ tetrahedron]. S has 8 Na at 2.81 Å [SNa₈ cube]. The shortest Na–Na distance is 3.25 Å.", "Formation energy: −1.271 eV per atom, from bcc Na (space group Im-3m) and orthorhombic S₈ (space group Fddd).", "Magnetism: no moments survive from a start with parallel spins.", "Band gap (r²SCAN+D4): 3.12 eV, direct, at Γ."]}, "run_times": {"this_calculation": ["r²SCAN+D4 single point, 2 runs (3 atoms): 1 s (8×8×8 k-mesh) and 2 s (5×5×5 k-mesh, spin-polarised) on 4 vCPUs (AMD EPYC).", "r²SCAN+D4 relaxation (3 atoms, 5×5×5 k-mesh, 4 steps): 2 s on 4 vCPUs (AMD EPYC).", "r²SCAN+D4 single point with band energies, 2 runs (3 atoms, 5×5×5 k-mesh): 1 s (bands at 47 k-points) and 1 s (bands at 9 k-points) on 4 vCPUs (AMD EPYC).", "Together these used 28 vCPU-seconds."]}}